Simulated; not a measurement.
{"formula": "Ba2Au2Sn3", "space_group": "Cmcm", "property": "Mössbauer parameters", "of": {"nucleus": "119Sn"}, "method": {"name": "r²SCAN", "program": "dft", "known_error": "In our tests its isomer shifts missed 27 measured ones by 0.12 mm/s on average, and its splittings were typically a quarter off, and too large for tin(II)."}, "notes": ["The parameters are for atoms at rest. Velocities are for the γ ray of 23.87 keV. The splitting has the sign of eQVzz, for the excited level's tabulated quadrupole moment Q of −132 mb (Stone, IAEA, INDC(NDS)-0833, 2021). A site's number counts its element's sites in the structure's order.", "The isomer shift is against CaSnO₃ or SnO₂, from the density at the nucleus by a straight line that is fitted to the measured shifts of 27 sites. How well it ranks similar crystals hasn't been tested.", "Spin–orbit coupling is left out, which can move the gradients at and beside Au and Sn. In our tests it moved some heavy elements' by next to nothing, and Bi's in Bi₂Se₃ by over half."], "values": {"sites": {"Sn1": {"isomer_shift_mm_per_s": 2.19, "quadrupole_splitting_mm_per_s": 0.93, "Vzz_1e21_V_per_m2": -11.1, "asymmetry": 0.25, "Vzz_axis": "along b"}, "Sn2": {"isomer_shift_mm_per_s": 2.06, "quadrupole_splitting_mm_per_s": -0.62, "Vzz_1e21_V_per_m2": 6.83, "asymmetry": 0.77, "Vzz_axis": "towards a neighbouring Sn"}}, "mean_isomer_shift_mm_per_s": 2.1}, "structure": {"cell": {"a": 5.074, "b": 21.45, "c": 7.63}, "sites": [["Ba", "4c", 0, 0.0611, 0.25], ["Ba", "4c", 0, 0.8359, 0.25], ["Au", "8f", 0, 0.3145, 0.5638], ["Sn", "4c", 0, 0.2285, 0.25], ["Sn", "8f", 0, 0.4383, 0.0674]], "relaxed_in": "r²SCAN", "starting_structure": "a calculated one from the Alexandria database"}, "ground_state": {"method": "r²SCAN", "program": "dft", "energy_above_hull_meV_per_atom": 101, "magnetic_order": "none"}, "notes_on_the_results": {"notes": ["By Löwdin's projections, Sn1's valence shell holds 1.53 s and 2.93 p electrons, of which the p orbital along the axis of Vzz holds 1.03 electrons, and the two across it 0.95 each on average; Sn2's valence shell holds 1.38 s and 2.85 p electrons, of which the p orbital along the axis of Vzz holds 0.88 electrons, and the two across it 0.99 each on average. These counts move charge from anions to cations, so they compare only between sites with like neighbours, and to about 0.03 electron. In our tests an imbalance of under 0.2 electron followed the gradient poorly. In a few test crystals an s electron was worth about +3.6 mm/s of shift, and a p electron −0.4."]}, "run_times": {"this_property": ["r²SCAN single point with electric field gradients, 2 runs (14 atoms): 19 s (240 k-points) and 27 s (450 k-points) on 16 vCPUs (Intel Xeon).", "r²SCAN single point (14 atoms, 240 k-points): 27 s on 16 vCPUs (Intel Xeon).", "Together these used 19 vCPU-minutes."]}}